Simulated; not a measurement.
{"formula": "La2FePtO6", "space_group": "P-1", "property": "refractive index and optical absorption", "method": {"name": "r²SCAN+U by independent particles, moved to HSE06's gap, without excitons, local fields, phonons or spin–orbit coupling", "program": "dft", "known_error": "We have no test on magnets, and in our tests on 54 other crystals with direct gaps over 1.2 eV, it missed the refractive index measured below the gap by 3% on average."}, "notes": ["In a magnet one shift for all transitions is crude, and those within an ion's own shell, which colour many such crystals, are missing. If p, d or f levels of Pt form a band edge, spin–orbit coupling mixes them, which can brighten a weak or forbidden transition, though not one that parity forbids, and can shrink the spread between polarisations. r²SCAN+U misplaces the f levels of La, so the transitions from or to them are unreliable.", "The onsets share the error of HSE06's gap. In our tests on 44 magnetic insulators of 3d metals, HSE06 missed the measured gap, mostly an edge of absorption, by 0.7 eV on average, and was usually too wide.", "The remaining notes are on the crystal's structure and ground state.", "In our tests on oxides, the gap in r²SCAN with a U missed measured ones by 0.5 eV on average, and was about as often too wide as too narrow.", "r²SCAN+U can choose the wrong magnetic order, or give one to a crystal that really has none."], "values": {"refractive_index_at_long_wavelengths": 2.45, "electronic_permittivity": 6.02, "refractive_index_at_589_nm": 2.72, "refractive_index_at_589_nm_by_polarisation": {"at 39° from a": 2.59, "at 50° from c": 2.73, "at 38° from b": 2.82}, "birefringence_at_long_wavelengths": 0.089, "birefringence_at_589_nm": 0.23, "abbe_number": null, "onset_of_direct_absorption_at_1_per_μm_eV": 2.25, "onset_above_band_gap_eV": 0.09, "onset_of_direct_absorption_at_10_per_μm_eV": 2.56, "direct_absorption_at_589_nm_per_μm": 0, "efficiency_of_an_ideal_solar_cell_0.5_μm_thick_by_direct_absorption_percent": 17.2}, "structure": {"cell": {"a": 5.555, "b": 5.676, "c": 5.589, "alpha": 119.85, "beta": 118, "gamma": 91.24}, "sites": [["La", "2i", 0.246, 0.7603, 0.4983], ["Fe", "1a", 0, 0, 0], ["Pt", "1e", 0.5, 0.5, 0], ["O", "2i", 0.1872, 0.2073, 0.8951], ["O", "2i", 0.2464, 0.3513, 0.5144], ["O", "2i", 0.3238, 0.815, 0.1184]], "relaxed_in": "r²SCAN+U (U = 2.5 eV on Fe)", "starting_structure": "a calculated one from the Alexandria database"}, "ground_state": {"method": "r²SCAN+U", "program": "dft", "energy_above_hull_meV_per_atom": 82, "magnetic_order": "antiferromagnetic"}, "notes_on_the_results": {"notes": ["Every transition is moved up by 0.61 eV, which makes the least direct gap 2.17 eV, as in HSE06. That is also its band gap, to within 0.02 eV.", "The transition across r²SCAN+U's least direct gap is weak: its Kane energy 2|p|²/m is 0.05 eV, as a mean over polarisations. No transition at that point up to 3.0 eV higher has a mean Kane energy of 1 eV.", "Some polarisation reaches 1 per μm at 2.19 eV, and at 2.40 eV all of them do, a spread of 0.20 eV. The first polarisation lies at 46° from c and the last at 45° from b, 81° apart.", "Up to 9 eV, the mean ε₂, smoothed by 0.1 eV, has peaks of 2.5 at 2.7 eV, 4.7 at 4.3 eV, 4.6 at 5.5 eV and 6.0 at 7.9 eV.", "The mean index rises by 0.2539 from 656 to 486 nm, for an Abbe number of 6.8, which doesn't count, since the crystal absorbs at or near those wavelengths.", "Sunlight (AM1.5G) offers 11.4 mA/cm² above the band gap of 2.16 eV, of which a film 500 nm thick on a mirror, with no reflection at its front, absorbs 10.1. With only the radiative loss of a perfect absorber with that gap, a film's efficiency would be 17.2%."]}, "run_times": {"this_property": ["HSE06 single point with band energies (20 atoms, 32 k-points, bands at 3 k-points, spin-polarised): 1.8 min on 16 vCPUs (AMD EPYC).", "r²SCAN+U single point with independent-particle optics (20 atoms, 196 k-points, 217 bands, k·p interpolation between the k-points, spin-polarised): 2.9 min on 16 vCPUs (AMD EPYC).", "r²SCAN+U single point with independent-particle optics (20 atoms, 196 k-points, 1 k-point for the optics, 97 empty bands, spin-polarised): 2.3 min on 16 vCPUs (AMD EPYC).", "Together these used 1.8 vCPU-hours."]}}